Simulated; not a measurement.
{"formula": "Li4Ag3CaF12", "space_group": "Im-3", "property": "relaxed structure and formation energy", "method": {"name": "r²SCAN", "program": "dft", "known_error": "On oxides and halides in our tests, it missed measured formation enthalpies by 0.07 eV per atom and volumes by 1% on average. Its competing phases and elements may have used any of our builds. Put on one zero, their energies agreed within 0.13 meV per atom in nine of ten, but about one magnetic run in fifty ended in another state."}, "notes": ["A learned potential took the relaxation's first steps, and DFT finished it. No distortion of lower symmetry was looked for, except any that an order of spins or orbitals brings, so the crystal may be unstable against one.", "The hull is built from a list of measured and predicted phases of these elements, in the same method. Most of those were relaxed by a learned potential and then loosely by DFT, which in a few left the potential's cell as it was.", "In our tests the cohesive energies of 22 transition metals missed by 0.4 eV per atom on average, and a compound carries its elements' errors in proportion.", "The formation energy is relative to bcc Li, fcc Ag, fcc Ca and F₂ molecules.", "Our list of phases has no other structure of this formula, so none was compared.", "r²SCAN can choose the wrong magnetic order, or give one to a crystal that really has none."], "caution": "Some of these results are doubtful; see the notes after them.", "values": {"formation_energy_eV_per_atom": -2.501, "energy_above_hull_meV_per_atom": 5, "cohesive_energy_eV_per_atom": 3.88, "band_gap_eV": 1.39, "gap_is_direct": false, "least_direct_gap_eV": 1.95, "density_g_per_cm3": 4.8, "volume_Å3_per_atom": 10.71, "magnetic_order": "ferromagnetic", "kind_of_order_is_decided_in_this_method": false, "net_moment_μB_per_formula_unit": 3.0, "dimensions_of_bonding": 3, "is_polar": false, "nearest_neighbours_Å": {"Li–F": 1.97, "Ag–F": 2.1, "Ca–F": 2.59}, "neighbours": {"Li": "6 F at 1.97 Å [LiF₆ octahedron, angles 87 to 93°]", "Ag": "8 F (4 at 2.10 and 4 at 2.87 Å) [AgF₄ square, angles 82 to 98°; 4 more F at 3.24 Å]", "Ca": "12 F at 2.59 Å [CaF₁₂ icosahedron]", "F": "2 Li at 1.97 Å, 2 Ag at 2.10 and 2.87 Å and 1 Ca at 2.59 Å"}, "shortest_distances_of_other_pairs_Å": {"Li–Ag": 3.26, "Li–Ca": 3.26, "Li–Li": 3.77, "Ag–Ag": 3.77, "Ag–Ca": 3.77}, "lowest_mixture_of_other_formulas": [{"formula": "LiF", "space_group": "Fm-3m", "share_of_atoms": 0.4, "formation_energy_eV_per_atom": -3.171, "structure_is_from": "the Materials Project"}, {"formula": "AgF2", "space_group": "Pbca", "share_of_atoms": 0.3, "formation_energy_eV_per_atom": -1.328, "structure_is_from": "the Materials Project"}, {"formula": "CaAgF4", "space_group": "I4/mcm", "share_of_atoms": 0.3, "formation_energy_eV_per_atom": -2.798, "structure_is_by_analogy": true}], "energy_above_that_mixture_meV_per_atom": 5}, "structure": {"cell": {"a": 7.538}, "sites": [["Li", "8c", 0.25, 0.25, 0.25], ["Ag", "6b", 0, 0.5, 0.5], ["Ca", "2a", 0, 0, 0], ["F", "24g", 0, 0.183, 0.29]], "relaxed_in": "r²SCAN", "before_relaxation": {"source": "a calculated one from the Alexandria database", "space_group": "Im-3", "cell": {"a": 7.72}, "sites": [["Li", "8c", 0.25, 0.25, 0.25], ["Ag", "6b", 0, 0.5, 0.5], ["Ca", "2a", 0, 0, 0], ["F", "24g", 0, 0.1801, 0.29]]}}, "notes_on_the_results": {"notes": ["Through its 6 F, Li shares faces with 2 Ca, edges with 6 Ag, and corners with 6 Li (Li–F–Li 145°). Through its 8 F, Ag shares edges with 8 Li, 4 Ag and 2 Ca, and corners with 4 Ca. Through its 12 F, Ca shares faces with 8 Li, edges with 6 Ag, and corners with 12 Ag.", "The magnetic order is undecided, since the lowest states are too close to rank with confidence.", "The band gap runs from the top of the valence bands at a point near k = (0.5, 0, 0.17) in the majority spin to the bottom of the conduction bands at a point near k = (0.54, 0.04, 0.29) in the other. At their nearest, the two edges' k-points lie 0.12 Å⁻¹ apart. The least direct gap within one spin lies at Γ. Here k is in the reciprocal axes of the conventional cell.", "Without a U, the gap in r²SCAN of a compound with moments on an open d shell can be several times too narrow."]}, "run_times": {"relaxation_and_ground_state": ["The learned potential PET-MAD, first guess at the structure, which DFT may not use (20 atoms): 20 s on 4 vCPUs (Intel Xeon).", "r²SCAN single point, 8 runs: from 7 s (20 atoms, 3×3×3 k-mesh, light settings) to 26 s (20 atoms, 6×6×6 k-mesh, spin-polarised) on 4 vCPUs (Intel Xeon), summing to 2.1 min.", "r²SCAN single point, 6 runs (spin-polarised): from 11 s (20 atoms, 256 k-points) to 1.7 min (80 atoms, 64 k-points) on 16 vCPUs (Intel Xeon), summing to 3.1 min.", "r²SCAN relaxation (20 atoms, 4×4×4 k-mesh, spin-polarised, 6 steps): 14 s on 16 vCPUs (Intel Xeon).", "r²SCAN single point with band energies, 2 runs (20 atoms, 256 k-points, spin-polarised): 11 s (bands at 23 k-points) and 13 s (bands at 26 k-points) on 16 vCPUs (Intel Xeon).", "Together these used 69 vCPU-minutes."]}}